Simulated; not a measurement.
{"formula": "ZnMnCr4S8", "space_group": "F-43m", "property": "magnetocrystalline anisotropy and orbital moments", "method": {"name": "r²SCAN with spin–orbit coupling, by second variation with a local stand-in for r²SCAN's exchange–correlation kernel in the spins' response", "program": "dft", "known_error": "We haven't tested its orbital moments against measurements."}, "notes": ["The crystal and its order are cubic, so to second order in the coupling no direction is favoured. The fourth-order constant that is left isn't calculated.", "Orbital moments are means over a site's atoms, within atomic spheres, in second variation, and positive where parallel to the atom's spin.", "The finest k-mesh has 64 points, with 143 empty bands and a smearing of 0.05 eV.", "An element's sites are numbered as they come in the structure.", "The remaining notes are on the crystal's structure and ground state.", "r²SCAN can choose the wrong magnetic order, or give one to a crystal that really has none."], "caution": "The crystal's structure or ground state is in some doubt; see the notes after the results.", "structure": {"cell": {"a": 10.045}, "sites": [["Zn", "4a", 0, 0, 0], ["Mn", "4c", 0.25, 0.25, 0.25], ["Cr", "16e", 0.6246, 0.6246, 0.6246], ["S", "16e", 0.3861, 0.3861, 0.3861], ["S", "16e", 0.8651, 0.8651, 0.8651]], "relaxed_in": "r²SCAN", "starting_structure": "a calculated one from the Materials Project"}, "values": {"anisotropy_constant_MJ_per_m3": null, "spin_magnetisation_T": 0.32, "orbital_moments_μB": {"spins along a": {"Mn": 0.003, "Cr": -0.019}}}, "ground_state": {"method": "r²SCAN", "program": "dft", "energy_above_hull_meV_per_atom": 1, "magnetic_order": "ferrimagnetic"}, "notes_on_the_results": {"notes": ["In the calculated order, spins are parallel out to 3.56 Å, and opposed in all of the Cr–Mn pairs at 4.16 Å. The real crystal's pattern can be another.", "Spin–orbit coupling is added to the collinear state by second variation. In r²SCAN the spin moments within atomic spheres are Mn −4.07, Cr 2.72, S1 −0.07, S2 −0.07 μB. Without spin–orbit coupling, and on a rough k-mesh, the gap is about 1.0 eV.", "The remaining notes are on the crystal's structure and ground state.", "Without a U, the gap in r²SCAN of a compound with moments on an open d shell can be several times too narrow."]}, "run_times": {"this_property": ["r²SCAN single point with force-theorem magnetic anisotropy (14 atoms, 4×4×4 k-mesh, spin-polarised): 66 s on 4 vCPUs (AMD EPYC)."]}}